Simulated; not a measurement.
{"formula": "Si1.889Te1.111N4", "space_group": "P6_3/m", "property": "random alloy", "of": {"alloy": "(Si1-xTex)3N4", "x": 0.37}, "method": {"name": "r²SCAN on a special quasirandom cell of 126 atoms, at 0 K and without the entropy of mixing; the gap is HSE06's without spin–orbit coupling, self-consistent on one k-point, plus what a dense mesh adds in the end members, and with degenerate band edges averaged", "program": "The DFT code, and icet 4.0 for the arrangement", "known_error": "In our tests on 150 semiconductors to which it gave 1 to 4 eV, HSE06 missed the measured gap by 0.3 eV on average, and was up to about 1 eV too narrow in ionic ones."}, "notes": ["The distances are means over each shared site's 4 nearest atoms in the structure that is given, and leave out any bond that the cell has formed since.", "The formation energy is relative to diamond Si, trigonal Te and N₂ molecules.", "Coordinates of k are in the reciprocal axes of the conventional cell."], "caution": "Some of these results are doubtful; see the notes after them.", "structure": {"cell": {"a": 7.839, "c": 3.353}, "sites": [[{"Si": 0.63, "Te": 0.37}, "6h", 0.1622, 0.3998, 0.25], ["N", "2c", "1/3", "2/3", 0.25], ["N", "6h", 0.3228, 0.3057, 0.25]], "relaxed_in": "r²SCAN", "starting_structure": "one between the relaxed Si3N4 and N4Te3, both begun in the structure of Si3N4, which is a measured one from the Crystallography Open Database"}, "values": {"band_gap_eV": 2.05, "band_gap_with_spin_orbit_eV": 2.04, "gap_type": null, "bowing_at_this_x_eV": null, "end_members_gaps_in_this_structure_eV": {"Si3N4": 5.77}, "mixing_energy_meV_per_atom": 148.2, "interaction_parameter_eV_per_shared_site": 1.483, "formation_energy_eV_per_atom": -0.249, "density_g_per_cm3": 4.68, "volume_Å3_per_atom": 12.72, "volume_above_vegards_law_percent": 0.8, "mean_lengths_of_the_given_structures_bonds_Å": {"Si–N": 1.76, "Te–N": 2.25}}, "ground_state": {"method": "r²SCAN", "program": "dft", "energy_above_hull_meV_per_atom": 562}, "notes_on_the_results": {"notes": ["The cell didn't keep the structure that is given, since its atoms moved up to 1.8 Å from their sites, so its values are those of a distorted form.", "The valence top has only 15% of its weight near k = (0, 0, 0.17) and the conduction bottom has only 16% of its weight near k = (0.03, 0.14, 0.45), unlike an end member's, so the gap counts as neither direct nor indirect. It may be narrower in a larger cell.", "The bowing has no value, since the end members' structures differ too much. Taken as they stand, the gaps would give 10.74 eV.", "That figure is of the gap from near k = (0, 0, 0.17) to near k = (0.03, 0.14, 0.45), which is 6.07 eV in Si3N4 and 1.99 in N4Te3.", "In the form that it relaxes to, N4Te3 has a gap of 1.10 eV.", "N4Te3 keeps this space group, but differs much from Si3N4 in its atoms' places or its cell's shape, and the mixing energy and Vegard's law are taken from that form.", "By a learned potential, N4Te3 would distort in this structure and gain 124 meV per atom. Its energy and volume leave that out, while the alloy's cell was free to distort, so the mixing energy may be too low, and the departure from Vegard's law may be the distortion's.", "Among measured and predicted phases the hull is of Si3N4 (P6_3/m), solid N2 (Pa-3) and Te, and lies 414 meV per atom below those end members.", "The structure is the supercell's average, in Si3N4's symmetry, and the atoms lie up to 1.77 Å from its sites. A learned potential took the relaxation's first steps, and DFT finished it."]}, "run_times": {"this_property": ["r²SCAN single point, 2 runs (14 atoms): 7 s (72 k-points, spin-polarised) and 8 s (325 k-points) on 4 vCPUs (Intel Xeon).", "r²SCAN relaxation (14 atoms, 72 k-points, 4 steps): 6 s on 4 vCPUs (Intel Xeon).", "r²SCAN single point with band energies, 2 runs (14 atoms, 72 k-points): 5 s (bands at 9 k-points) and 15 s (bands at 65 k-points) on 4 vCPUs (Intel Xeon).", "The learned potential PET-MAD, first guess at the structure, which DFT may not use (14 atoms): 12 s on 4 vCPUs (AMD EPYC).", "r²SCAN single point, 5 runs (14 atoms): from 9 s (45 k-points, spin-polarised) to 17 s (72 k-points) on 4 vCPUs, summing to 64 s.", "r²SCAN relaxation, 3 runs: from 6 s (14 atoms, 112 k-points, 8 steps) to 2.1 min (126 atoms, 2×2×2 k-mesh, 11 steps) on 16 vCPUs (AMD EPYC), summing to 2.4 min.", "r²SCAN relaxation (14 atoms, 45 k-points, 2 steps): 6 s on 4 vCPUs (AMD EPYC).", "r²SCAN single point with band energies, 5 runs (14 atoms): from 7 s (9 k-points, bands at 7 k-points) to 18 s (45 k-points, bands at 55 k-points) on 4 vCPUs, summing to 52 s.", "r²SCAN single point with band energies (126 atoms, 1 k-point, bands at 13 k-points): 54 s on 16 vCPUs (AMD EPYC).", "The learned potential PET-MAD, relaxations of the shaken end members, with the choice of their supercell (126 atoms): 2.5 min on 4 vCPUs (AMD EPYC).", "HSE06 single point with band energies, 4 runs (14 atoms, bands at 7 k-points): from 13 s (63 k-points) to 35 s (96 k-points) on 16 vCPUs (AMD EPYC), summing to 98 s.", "icet and the learned potential PET-MAD, search for a special quasirandom structure, and its relaxation to start DFT from (126 atoms): 3.8 min on 4 vCPUs (AMD EPYC).", "r²SCAN+SOC single point with band energies, 2 runs (14 atoms, 9 k-points, bands at 7 k-points): 13 to 23 s each on 4 vCPUs (Intel Xeon).", "HSE06 single point with unfolded bands (126 atoms, 1 k-point, bands at 6 k-points): 36 min on 16 vCPUs (AMD EPYC).", "Together these used 12 vCPU-hours.", "Its runs, timed or not, include those on its pure end members."]}}